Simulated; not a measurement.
{"formula": "Sr3Co2NbO9", "space_group": "C2", "property": "magnetic ground state among collinear orders", "method": {"name": "r²SCAN+U (U = 2.3 eV on Co)", "program": "dft", "known_error": "On oxides and halides with a U in our tests, it told rightly whether a magnet has a net moment or is an antiferromagnet in 158 of 184, missed measured ordered moments by 0.3 μB on average, and gave an order to 10 of 11 that really have none. Its competing phases and elements may have used any of our builds. Put on one zero, their energies agreed within 0.13 meV per atom in nine of ten, but about one magnetic run in fifty ended in another state."}, "notes": ["The moments are spins alone, and a site's is that within a sphere whose radius is about 0.4 of its atom's shortest bond.", "A label such as O1 counts that element's sites, in the structure's order.", "In our tests on oxides, the gap in r²SCAN with a U missed measured ones by 0.5 eV on average, and was about as often too wide as too narrow.", "With a U, an order of the d orbitals can distort a crystal far more than it really does."], "caution": "Some of these results are doubtful; see the notes after them.", "structure": {"cell": {"a": 9.607, "b": 5.559, "c": 6.803, "beta": 90.53}, "sites": [["Sr", "2a", 0, 0, 0], ["Sr", "4c", 0.1655, 0.5006, 0.3239], ["Co", "4c", 0.1667, 0.5024, 0.8389], ["Nb", "2b", 0, 0.0051, 0.5], ["O", "2a", 0, 0.4845, 0], ["O", "4c", 0.0824, 0.7708, 0.6727], ["O", "4c", 0.0851, 0.273, 0.6656], ["O", "4c", 0.1669, 0.0114, 0.3352], ["O", "4c", 0.25, 0.2051, 0.9941]], "relaxed_in": "r²SCAN+U (U = 2.3 eV on Co)", "starting_structure": "a calculated one from the Alexandria database"}, "values": {"magnetic_order": "antiferromagnetic", "kind_of_order_is_decided_in_this_method": true, "net_moment_μB_per_formula_unit": 0.0, "site_moments_μB": {"Co": [2.63, -2.63], "O1": [0.11, -0.11], "O5": [0.18, -0.18], "O3": [0.09, -0.09], "O2": [0.08, -0.08], "O4": [0.04, -0.04]}, "list_of_orders": [{"order": "the ground state's order (spins opposed in all of the Co–Co pairs at 3.87 Å, none at 3.93 Å, none at 5.54 Å, 4/5 at 5.56 Å and none at 6.75 Å)", "energy_meV_per_magnetic_atom": -17.9}, {"order": "spins opposed in all of the Co–Co pairs at 3.87 Å, none at 3.93 Å, none at 5.54 Å, all at 5.56 Å and none at 6.75 Å", "energy_meV_per_magnetic_atom": -16.1}, {"order": "spins opposed in half of the Co–Co pairs at 3.87 Å, none at 3.93 Å, all at 5.54 Å, 2/5 at 5.56 Å and all at 6.75 Å", "energy_meV_per_magnetic_atom": -13.7}, {"order": "spins opposed in half of the Co–Co pairs at 3.87 Å, none at 3.93 Å, all at 5.54 Å, 2/5 at 5.56 Å and none at 6.75 Å", "energy_meV_per_magnetic_atom": -6.4}, {"order": "parallel spins", "energy_meV_per_magnetic_atom": 0}, {"order": "spins opposed in all of the Co–Co pairs at 3.87 Å, all at 3.93 Å, none at 5.54 Å, none at 5.56 Å and all at 6.75 Å", "energy_meV_per_magnetic_atom": 117}]}, "ground_state": {"method": "r²SCAN+U", "program": "dft", "energy_above_hull_meV_per_atom": 36}, "notes_on_the_results": {"notes": ["By their coarse meshes of k-points, the list's energies can be several meV off.", "The crystal's relaxation began in space group P-3m1 with 15 atoms in the primitive cell, and didn't keep that symmetry.", "Spins are opposed in all of the Co–Co pairs at 3.88 Å and in none at 3.90 Å. The spins form alternating (010) layers, 2.8 Å apart. The pairs that O bridges at over 140° are Co–O–Co at 3.88 Å (168°), all opposed; and Co–O–Co at 3.90 Å (174°), all parallel.", "This is the lowest state found from 12 collinear starts. The list's distances and energies, per Co, are from rougher runs with fewer k-points, on the structure relaxed from parallel spins. With the two compared states relaxed and with the full k-points, this state lies 27 meV per Co below parallel spins. The list leaves out further states, from −6.0 up. In the list, the states at 0 and +117 are metals.", "The electrons with a U may settle in several states, and this is the lowest that a search found in this cell. The orbitals with a U have less symmetry than the starting structure, and the atoms were free to follow."]}}